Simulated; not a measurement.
{"formula": "Zr5Ga3S", "space_group": "P6_3/mcm", "property": "electric field gradients and quadrupole couplings", "method": {"name": "r²SCAN", "program": "dft", "known_error": "In our tests on 74 crystals, 83 quadrupole couplings of various elements lay typically 10% from the measured ones, and within 25% four times in five, though small ones can be far off."}, "notes": ["The gradients are for atoms at rest. Vzz is the tensor's principal value of largest size. A coupling is the size of eQVzz/h, for the isotope's tabulated quadrupole moment Q (Stone, IAEA, INDC(NDS)-0833, 2021). A site's number counts its element's sites in the structure's order."], "caution": "Some of these results are doubtful; see the notes after them.", "structure": {"cell": {"a": 8.189, "c": 5.969}, "sites": [["Zr", "4d", "1/3", "2/3", 0], ["Zr", "6g", 0.255, 0, 0.25], ["Ga", "6g", 0.6029, 0, 0.25], ["S", "2b", 0, 0, 0]], "relaxed_in": "r²SCAN", "starting_structure": "a guess, made by putting other elements into another crystal's structure, and relaxing or resizing it with learned potentials"}, "values": {"sites": {"Zr1": {"Vzz_1e21_V_per_m2": -3.06, "asymmetry": 0.0, "isotope": "91Zr", "quadrupole_coupling_size_MHz": 13.0, "highest_NQR_line_MHz": 3.9}, "Zr2": {"Vzz_1e21_V_per_m2": 5.17, "asymmetry": 0.76, "isotope": "91Zr", "quadrupole_coupling_size_MHz": 22.0, "highest_NQR_line_MHz": 6.05}, "Ga": {"Vzz_1e21_V_per_m2": 4.96, "asymmetry": 0.3, "Vzz_axis": "along c", "isotope": "69Ga", "quadrupole_coupling_size_MHz": 20.5, "highest_NQR_line_MHz": 10.4}, "S": {"Vzz_1e21_V_per_m2": -2.9, "asymmetry": 0.0, "isotope": "33S", "quadrupole_coupling_size_MHz": 4.87, "highest_NQR_line_MHz": 2.43}}}, "ground_state": {"method": "r²SCAN", "program": "dft", "energy_above_hull_meV_per_atom": 0, "magnetic_order": "none"}, "notes_on_the_results": {"notes": ["By Löwdin's projections, Ga's p orbital along the axis of Vzz holds 0.83 electrons, and the two across it 0.91 each on average. These counts move charge from anions to cations, so they compare only between sites with like neighbours, and to about 0.03 electron. In our tests an imbalance of under 0.2 electron followed the gradient poorly.", "At Zr1, Zr2 and S, a coarser mesh of k-points may change the gradient by up to a quarter, or by 0.04 × 10²¹ V/m² where it is small."]}, "run_times": {"this_property": ["r²SCAN single point with electric field gradients (18 atoms, 704 k-points): 15 s on 16 vCPUs (AMD EPYC).", "r²SCAN single point with electric field gradients (18 atoms, 324 k-points): 30 s on 4 vCPUs (AMD EPYC).", "r²SCAN single point (18 atoms, 324 k-points): 41 s on 4 vCPUs (AMD EPYC).", "Together these used 8.7 vCPU-minutes."]}}